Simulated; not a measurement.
{"formula": "Ba2Cu6P3", "space_group": "P-62m", "property": "Bader charges", "method": {"name": "r²SCAN, with Bader's analysis of the density", "program": "our DFT code", "known_error": "In our tests on over 100 crystals, our DFT code's and VASP's mean charges of an element differed by 0.01 e in the median, and by about 0.3 e at most, in perchlorates, where our DFT code's match a calculation with all the electrons."}, "notes": ["Sites are numbered by element in the order of the structure's list, and are given only where an element's atoms differ by 0.05 e or more.", "A Bader charge is not an oxidation state: in a salt it's usually smaller, and in an alloy it also counts how the atoms share the space.", "Our own script averages the atoms' charges, and gives any maximum of the density on a bond between two like atoms of a non-metal or metalloid to those atoms.", "Electrons between the atoms, as in an electride, count as an atom's unless the density has a maximum there."], "structure": {"cell": {"a": 7.847, "c": 4.127}, "sites": [["Ba", "2c", "1/3", "2/3", 0], ["Cu", "3f", 0.1895, 0, 0], ["Cu", "3g", 0.8016, 0, 0.5], ["P", "3g", 0.3316, 0, 0.5]], "relaxed_in": "r²SCAN", "starting_structure": "a calculated one from the Alexandria database"}, "values": {"mean_charges_e": {"Ba": 1.36, "Cu": 0.08, "P": -1.08}, "charges_of_unlike_sites_e": {"Cu1": 0.05, "Cu2": 0.12}, "mean_basin_volumes_Å3": {"Ba": 27.3, "Cu": 14.8, "P": 25.5}}, "ground_state": {"method": "r²SCAN", "program": "our DFT code", "energy_above_hull_meV_per_atom": 28, "magnetic_order": "none"}, "run_times": {"this_property": ["Our DFT code, r²SCAN single point with Bader charges (11 atoms, 588 k-points): 55 s on 4 vCPUs (AMD EPYC)."]}}